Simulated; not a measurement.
{"material": "amorphous Ge₃₄As₂₈Te₃₈", "family": "infrared chalcogenide glasses", "design": {"base": "Ge", "second": "As", "second_percent": 28, "third": "Te", "third_percent": 38, "fourth": null, "fourth_percent": 0}, "nominal_atomic_percent": {"As": 28.0, "Ge": 34.0, "Te": 38.0}, "method": "A learned potential (a NEP) cooled 6 melts of about 100 atoms (starting temperature 1200 K) at 0.7 K/ps, under 0.3 GPa, and another, PET-MAD, annealed them. r²SCAN+rVV10 then relaxed each glass's atoms and volume at 0 K. The melts were cooled under a load, which was chosen to bring six trial glasses near their measured densities. So fast a quench leaves more disorder than a real glass has, and the composition may really crystallise or unmix. The cells were relaxed in r²SCAN+rVV10 at one k-point, without spin, first by VASP and then more tightly by our DFT code, which moved a cell's atoms by up to 1.43 Å. The density, the neighbours, the spectrum and HSE06's levels are our DFT code's, of the cells as it left them. The moduli, the formation energy and any dielectric constant are VASP's, of the cells as VASP had left them. A cell counts as relaxed if no force is over 0.15 eV/Å. A learned potential proposes how the ions follow a strain or a field, and directions in which it slides are pinned. That can leave one cell's modulus a fifth too high. The moduli are Voigt's averages, an upper bound. Neighbours are counted within 0.4 Å of the sum of their covalent radii but not across four-membered rings, and their means are over the atoms. The mean bond length averages each kind of bond's median. The formation energy is from the elements' crystals and molecules, whose runs had their own cutoff and k-meshes, with no correction. The electrons' responses are plain r²SCAN's. The spectrum is our DFT code's, of independent electrons on a 2×2×2 mesh, with the empty bands raised by HSE06's shift. Tauc's line is fitted where α is 100,000 to 400,000 per cm. The index is at 1550 nm, from that spectrum alone. The index leaves out the defects' absorption, below the Tauc gap or under 0.25 eV in r²SCAN. A nearly gapless cell's index can be a fifth from the others'. In plain r²SCAN the mean gap of the cells is 0.49 eV at Γ, but 0.30 eV on the spectrum's mesh, so a gap at Γ can overstate a cell's band gap.", "check_against_measurements": {"summary": "Against measurements on chalcogenide films and glasses, this method's mean error, and its root-mean-square error in a change, were: density 3% low and 4% (32 cases, and 1 with no value); Young's modulus 14% low and 20% (32 cases); index 7% high and 11% (18 cases); dielectric constant κ 4% high and 24% (8 cases, and 2 with no value); Tauc gap 22% low and 29% (27 cases). Over amorphous materials of all sorts, they were 1% high and 2% for 50 bond lengths, and 1% high and 13% for 53 coordination numbers. Between like materials the Tauc gap did no better than predicting no change. There were too few cases to judge dielectric constant κ. No formation energy or thermal conductivity was compared. The check didn't have our DFT code's relaxation, spectra and levels, so the errors with those are untested.", "properties": {"density": {"bar": "met", "least_change_taken_as_resolved": "10%"}, "Young's modulus": {"bar": "missed, with an error in a change of 20%, against a bar of 13% and 44% for predicting no change", "least_change_taken_as_resolved": "22%"}, "refractive index": {"bar": "missed, with an error in a change of 11%, against a bar of 3.5% and 22% for predicting no change", "least_change_taken_as_resolved": "13%"}, "mean bond length": {"bar": "missed, with an error in a change of 2.7% among films, against a bar of 2% and 22% for predicting no change", "least_change_taken_as_resolved": "4%"}, "mean coordination number": {"bar": "missed, with an error in a change of 13% (15% among films), against a bar of 10% and 69% for predicting no change", "least_change_taken_as_resolved": "17%"}}, "failed": {"Tauc gap, between like materials": "an error in a change of 29%, against a bar of 9% and 24% for predicting no change"}}, "density_g_per_cm3": {"mean": 5.268, "standard_error": 0.04, "cells": 6}, "youngs_modulus_gpa": null, "refractive_index": {"mean": 4.357, "standard_error": 0.056, "cells": 6}, "tauc_gap_ev": {"mean": 0.561, "standard_error": 0.025, "cells": 6}, "mean_coordination": {"mean": 2.983, "standard_error": 0.013, "cells": 6}, "mean_bond_length_angstrom": {"mean": 2.578, "standard_error": 0.006, "cells": 6}, "formation_energy_ev_per_atom": {"mean": 0.073, "standard_error": 0.003, "cells": 6}, "reuss_lower_bound_on_youngs_modulus_gpa": null, "neighbours": {"As": {"As": {"number": 1.238, "median_distance_angstrom": 2.484}, "Ge": {"number": 1.363, "median_distance_angstrom": 2.488}, "Te": {"number": 0.458, "median_distance_angstrom": 2.639}}, "Ge": {"As": {"number": 1.123, "median_distance_angstrom": 2.488}, "Ge": {"number": 0.608, "median_distance_angstrom": 2.516}, "Te": {"number": 2.049, "median_distance_angstrom": 2.645}}, "Te": {"As": {"number": 0.338, "median_distance_angstrom": 2.639}, "Ge": {"number": 1.833, "median_distance_angstrom": 2.645}, "Te": {"number": 0.044, "median_distance_angstrom": 2.845}}}, "spectrum": {"note": "Near and below the gap it includes the defect states that so fast a quench leaves. There one cell's transition can dominate, and so coarse a mesh can exaggerate it. Points that those lowest transitions dominate are left out.", "photon_energy_ev": [0.1, 1.1, 1.6, 2.1, 2.6, 3.1, 3.6], "epsilon_2": [0.0, 6.825, 9.677, 12.334, 14.086, 14.577, 14.883]}, "each_cells_hse06_gap_between_levels_at_gamma_ev": [0.735, 0.744, 0.882, 0.598, 0.667, 0.689], "hse06_shift_of_the_spectrum_ev": 0.297, "each_cells_refractive_index": [4.187, 4.332, 4.36, 4.256, 4.432, 4.574], "static_dielectric_constant": null, "notes_on_the_results": {"why_null": "Values of youngs_modulus_gpa and reuss_lower_bound_on_youngs_modulus_gpa that aren't known to be sound are left out.", "remarks": ["Cell 1 gave no response to a field. As VASP had left it, its gap in r²SCAN is under 0.25 eV on the spectrum's finer mesh, which is too narrow for a finite field, and its response is left out.", "Cell 3 gave no response to a field. As VASP had left it, its ε∞ was very uneven or far too large, as a level in the gap can make it, and is left out.", "Cell 4 gave no response to a field. As VASP had left it, its gap in r²SCAN is under 0.25 eV on the spectrum's finer mesh, which is too narrow for a finite field, and its response is left out.", "HSE06's highest filled and lowest empty levels at Γ may be a defect's.", "HSE06's shift is how much further apart it puts the six levels on each side of the gap, on average, than r²SCAN does.", "Tauc's line is fitted to the cells' mean r²SCAN spectrum of independent electrons, raised by HSE06's shift, where α is 100,000 to 400,000 cm⁻¹.", "The cells that have a spectrum have a mean density of 5.268 g/cm³.", "These cells' mean spectrum absorbs at the index's wavelength (α is about 30,000 cm⁻¹), so that figure is the real part."]}, "run_times": ["melt and quench on a learned NEP in LAMMPS, and an anneal on PET-MAD-S 1.6, 6 runs (100 atoms): 698 to 1,151 s each on 4 vCPUs (AMD EPYC, Intel Xeon).", "r²SCAN+rVV10 relaxation in our DFT code, 6 runs (100 atoms): 50 to 220 s each on 8 vCPUs (AMD EPYC, Intel Xeon).", "r²SCAN optical spectrum and HSE06 levels in our DFT code, 6 runs (100 atoms): 113 to 140 s each on 16 vCPUs (AMD EPYC)."]}